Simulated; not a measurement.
{"formula": "Ba6Pt3Sb", "space_group": "P2_1/m", "property": "orbital make-up of the electronic states", "method": {"name": "r²SCAN, with Löwdin's projections of the states", "program": "our DFT code", "known_error": "In our tests on 61 crystals, our DFT code and VASP agreed within 0.05 eV on a centre and 1 point on a share nine times in ten, but another choice of orbitals often changes a share by 10 to 60% of itself, and typically moves a centre by 0.1 eV, or by 0.3 for an early metal's d and 0.7 for a metal's p."}, "notes": ["Our DFT code projects the states on free atoms' orbitals, made orthogonal by Löwdin's method, and our own script averages over energy, so counts and shares are approximate.", "A shell's centre is the mean energy of the middle 80% of its filled states, over all its element's atoms, and its marks are the means around their 10% and 90% points. Its count includes its share of the bonds, so a formally empty shell has one too.", "Energies are from the Fermi level, and states are counted down to −12 eV, or −17 for Ba 5p, Sb 5s and Sb 5p. A shell may have gaps between its marks, so its centre is a mean and needn't be a level. Weight in a distant band can pull a mark far out, and the centre too.", "Densities of states are of both spins, and are converged to about 5%, except beside narrow peaks and in dips. Those at the Fermi level are averaged over about 0.1 eV, so beside a steep edge they take in its tail.", "The rest of the states lies in shells that aren't named, such as most elements' outer s, or in no orbital, as between the atoms. Most metals' empty p shells aren't projected on, so their neighbours' counts and shares take in part of that weight.", "The empty d shell of Ba is projected on for the shares, and not for the counts.", "The d shell of Ba is wide enough to take in part of the neighbours' states, so its weight at the Fermi level can be too high.", "These states are calculated without spin–orbit coupling, which would split Ba 5p, Pt 5d and Sb 5p."], "values": {"filled_shells": {"Ba 5p": {"electrons_per_atom": 6.0, "centre_eV": -14.06, "lower_mark_eV": -14.4, "upper_mark_eV": -13.8}, "Pt 5d": {"electrons_per_atom": 9.6, "centre_eV": -2.79, "lower_mark_eV": -3.1, "upper_mark_eV": -2.5}, "Sb 5s": {"electrons_per_atom": 1.8, "centre_eV": -8.46, "lower_mark_eV": -8.6, "upper_mark_eV": -8.2}, "Sb 5p": {"electrons_per_atom": 4.8, "centre_eV": -1.62, "lower_mark_eV": -2.5, "upper_mark_eV": -1.0}}, "states_at_the_fermi_level_per_eV_per_atom": 0.5, "mean_states_per_eV_per_atom_in_ranges_from_the_fermi_level": {"−1.5 to 0 eV": 0.31, "−0.3 to 0 eV": 0.57, "0 to 0.3 eV": 0.46, "0 to 1.5 eV": 0.83}, "shares_at_the_fermi_level_percent": {"Ba 5d": 62, "Sb 5p": 4, "Pt 5d": 3, "Sb 5s": 1, "the rest": 31}, "states_at_the_fermi_level_per_eV_per_atom_of_its_element": {"Ba 5d": 0.52, "Pt 5d": 0.045, "Sb 5s": 0.025, "Sb 5p": 0.19}}, "structure": {"cell": {"a": 12.887, "b": 4.735, "c": 13.299, "beta": 108.13}, "sites": [["Ba", "2e", 0.032, 0.25, 0.3935], ["Ba", "2e", 0.1034, 0.25, 0.9404], ["Ba", "2e", 0.3723, 0.25, 0.5382], ["Ba", "2e", 0.5785, 0.25, 0.9095], ["Ba", "2e", 0.7076, 0.25, 0.2421], ["Ba", "2e", 0.7777, 0.25, 0.7363], ["Pt", "2e", 0.0513, 0.25, 0.164], ["Pt", "2e", 0.3413, 0.25, 0.9153], ["Pt", "2e", 0.8157, 0.25, 0.5022], ["Sb", "2e", 0.4485, 0.25, 0.3008]], "relaxed_in": "r²SCAN", "starting_structure": "a calculated one from the Alexandria database"}, "ground_state": {"method": "r²SCAN", "program": "our DFT code", "energy_above_hull_meV_per_atom": 36, "magnetic_order": "none"}, "notes_on_the_results": {"notes": ["Within 1.5 eV of the Fermi level the density of states, per eV and atom and averaged over about 0.1 eV, is highest (1.42) at the upper end of that range. Within 1.5 eV of the Fermi level it is lowest (0.058) at −0.70 eV."]}, "run_times": {"this_property": ["Our DFT code, r²SCAN single point with density of states, 2 runs (20 atoms, 72 k-points, 504-point k-mesh for the density of states): 4.1 to 4.2 min each on 16 vCPUs (Intel Xeon).", "Of these, the runs added for the analysis of the shells (methods run: r²SCAN) used 67 vCPU-minutes.", "Of these, the runs added for the analysis of the Fermi level (methods run: r²SCAN) used 66 vCPU-minutes.", "A calculation may also rest on runs that weren't added for it."]}}